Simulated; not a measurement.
{"formula": "RbNaTa2O6", "space_group": "P4/mmm", "property": "refractive index and optical absorption", "method": {"name": "r²SCAN by independent particles, moved to HSE06's gap, without excitons, local fields, phonons or spin–orbit coupling", "program": "dft", "known_error": "In our tests on 54 crystals with direct gaps over 1.2 eV, it missed the refractive index measured below the gap by 3% on average, while Abbe numbers were about a quarter too high, and absorption near the edge was often only half the measured."}, "notes": ["The onsets share the error of HSE06's gap. In our tests on 25 oxides of early transition metals to which it gave 2 to 4 eV, HSE06 missed the measured gap, mostly an edge of absorption, by 0.4 eV on average, and was usually too wide.", "The remaining notes are on the crystal's structure and ground state.", "The gap in r²SCAN is typically 20 to 30% too narrow, by our tests.", "With spin–orbit coupling a gap in r²SCAN is usually too narrow, so it needn't be nearer the real one than the gap without."], "structure": {"cell": {"a": 3.989, "c": 7.969}, "sites": [["Rb", "1a", 0, 0, 0], ["Na", "1b", 0, 0, 0.5], ["Ta", "2h", 0.5, 0.5, 0.2545], ["O", "1c", 0.5, 0.5, 0], ["O", "1d", 0.5, 0.5, 0.5], ["O", "4i", 0, 0.5, 0.2597]], "relaxed_in": "r²SCAN", "starting_structure": "a calculated one, made by putting other elements into a structure from the Materials Project or the Crystallography Open Database and relaxing it with the learned potential PET-OMat"}, "values": {"refractive_index_at_long_wavelengths": 2.11, "electronic_permittivity": 4.44, "refractive_index_at_589_nm": 2.18, "birefringence_at_long_wavelengths": 0.003, "birefringence_at_589_nm": 0.004, "abbe_number": 22, "onset_of_direct_absorption_at_1_per_μm_eV": 4.28, "onset_above_band_gap_eV": 0.68, "onset_of_direct_absorption_at_10_per_μm_eV": 4.45, "direct_absorption_at_589_nm_per_μm": 0, "efficiency_of_an_ideal_solar_cell_0.5_μm_thick_by_direct_absorption_percent": 0.0}, "ground_state": {"method": "r²SCAN", "program": "dft", "energy_above_hull_meV_per_atom": 24, "magnetic_order": "none"}, "notes_on_the_results": {"notes": ["Every transition is moved up by 0.97 eV, which makes the least direct gap 3.78 eV, as in HSE06. The band gap in HSE06 is 3.60 eV, and without phonons nothing is absorbed between the two.", "The transition across r²SCAN's least direct gap, at X, is forbidden or nearly so: its Kane energy 2|p|²/m is under 0.01 eV. The first transition at that point whose mean Kane energy is 1 eV or more lies 0.83 eV higher.", "Direct absorption that is under 1 per μm, but can still matter in a thick piece, begins at the least direct gap of 3.78 eV.", "The polarisations' onsets lie close together: their spread, from where one reaches 1 per μm to where all do, is 0.01 eV.", "Up to 11 eV, the mean ε₂, smoothed by 0.1 eV, has a peak of 6.4 at 7.4 eV.", "Spin–orbit coupling, which is left out, narrows the band gap by 0.13 eV, but hardly changes the least direct one."]}, "run_times": {"this_property": ["HSE06 single point with band energies (10 atoms, 64 k-points, bands at 2 k-points): 11 s on 16 vCPUs (Intel Xeon).", "r²SCAN single point with independent-particle optics (10 atoms, 128 k-points, 79 bands, k·p interpolation between the k-points): 36 s on 4 vCPUs (Intel Xeon).", "r²SCAN single point with independent-particle optics (10 atoms, 128 k-points, 1 k-point for the optics, 26 empty bands): 8 s on 4 vCPUs (Intel Xeon).", "Together these used 5.9 vCPU-minutes."]}}